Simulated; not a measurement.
{"formula": "RbBaCrCl6", "space_group": "P-31c", "property": "magnetic ground state among collinear orders", "method": {"name": "r²SCAN+U+rVV10 (U = 1 eV on Cr)", "program": "dft", "known_error": "On oxides and halides with a U in our tests, it told rightly whether a magnet has a net moment or is an antiferromagnet in 158 of 184, missed measured ordered moments by 0.3 μB on average, and gave an order to 10 of 11 that really have none. Its competing phases and elements may have used any of our builds. Put on one zero, their energies agreed within 0.13 meV per atom in nine of ten, but about one magnetic run in fifty ended in another state."}, "notes": ["The moments are spins alone, and a site's is that within a sphere whose radius is about 0.4 of its atom's shortest bond.", "In our tests on five chlorides and bromides, the gap in r²SCAN with a U was up to 1.5 eV too narrow."], "caution": "Some of these results are doubtful; see the notes after them.", "structure": {"cell": {"a": 7.388, "c": 11.76}, "sites": [["Rb", "2b", 0, 0, 0], ["Ba", "2c", "1/3", "2/3", 0.25], ["Cr", "2d", "2/3", "1/3", 0.25], ["Cl", "12i", 0.0705, 0.4083, 0.633]], "relaxed_in": "r²SCAN+U+rVV10 (U = 1 eV on Cr)", "starting_structure": "a calculated one from the Alexandria database"}, "values": {"magnetic_order": "ferromagnetic", "kind_of_order_is_decided_in_this_method": false, "net_moment_μB_per_formula_unit": 3.0, "magnetisation_T": 0.13, "site_moments_μB": {"Cr": 2.75}, "list_of_orders": [{"order": "parallel spins", "energy_meV_per_magnetic_atom": 0}, {"order": "spins opposed in 1/3 of the Cr–Cr pairs at 7.26 Å and 2/3 at 7.39 Å", "energy_meV_per_magnetic_atom": 0.2}, {"order": "spins opposed in half of the Cr–Cr pairs at 7.26 Å and 2/3 at 7.39 Å", "energy_meV_per_magnetic_atom": 0.3}, {"order": "spins opposed in half of the Cr–Cr pairs at 7.26 Å and none at 7.39 Å", "energy_meV_per_magnetic_atom": 0.3}, {"order": "spins opposed in all of the Cr–Cr pairs at 7.26 Å and none at 7.39 Å", "energy_meV_per_magnetic_atom": 0.6}]}, "ground_state": {"method": "r²SCAN+U+rVV10", "program": "dft", "energy_above_hull_meV_per_atom": 99}, "notes_on_the_results": {"notes": ["By their coarse meshes of k-points, the list's energies can be several meV off.", "The magnetic order is undecided, since the lowest states are too close to rank with confidence. One of them has opposed spins and no net moment, and the values are for another. The spins lie 7.3 Å or more apart and hardly couple, so they would be paramagnetic at all but the lowest temperatures.", "This is the lowest state found from 12 collinear starts. The list's distances and energies, per Cr, are from rougher runs with fewer k-points, on the structure relaxed from parallel spins. With the full k-points, and relaxed only where that promised a gain, the best other state lies 0.2 meV per Cr higher. The gap depends on the order: in r²SCAN+U+rVV10 and on the same k-points, another state, with opposed spins and no net moment, has a gap that is 0.05 eV wider. The list leaves out further states, from +0.4 up."]}}